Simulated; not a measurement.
{"formula": "K2CrO4", "space_group": "Pnma", "property": "the electronic and static permittivities, Born charges and optical vibrations at Γ", "method": {"name": "the dielectric response, starting from the crystal as relaxed in BLYP", "program": "our DFT code", "run_in": "BLYP", "as_run": ["Our DFT code calculated the response to a field and the vibrations at Γ by perturbation theory in BLYP, for the relaxed crystal."], "by_quantity": ["birefringence: BLYP, of the electrons alone, at long wavelengths; in size", "refractive index: BLYP, of the electrons alone, at long wavelengths"], "in_general": "Perturbation theory gives the electronic permittivity and, except in most magnets, the Born charges. Where it can't take the ground state's functional, another stands in. Harmonic vibrations give the ions' part. Against measurements, r²SCAN's electronic permittivity was typically 5% off (HSE06's 2%), at worst 31% high or 66% low, and the top frequency 3%. Across 120 crystals, r²SCAN's static permittivity was typically 4% off below 20, and 21% above. Our DFT code gives the electrons' response and force constants. A repeat uses VASP. Our own scripts take slopes where runs give only forces or Berry phases, impose symmetry and sum rules, find the modes, and apply Gonze and Lee's formulas."}, "notes": ["Our DFT code calculated the response to a field and the vibrations at Γ by perturbation theory in BLYP, for the relaxed crystal."], "caution": "Some of these results are doubtful; see the notes after them.", "values": {"electronic_permittivity": 2.59, "static_permittivity": null, "refractive_index": 1.608, "birefringence": 0.003, "lowest_optical_vibration_at_Γ_in_cm⁻¹": -17, "highest_vibration_at_Γ_without_the_longitudinal_shift_in_cm⁻¹": 912, "highest_vibration_at_Γ_with_the_longitudinal_shift_in_cm⁻¹": 933}, "structure": {"cell": {"a": 7.99, "b": 6.313, "c": 10.496}, "sites": [["K", "4c", -0.0093, 0.25, 0.2188], ["K", "4c", 0.305, 0.25, 0.9312], ["Cr", "4c", 0.2742, 0.25, 0.5966], ["O", "4c", 0.1406, 0.25, 0.474], ["O", "4c", 0.4683, 0.25, 0.5423], ["O", "8d", 0.2438, 0.0343, 0.686]], "relaxed_in": "BLYP", "starting_structure": "a measured one from the Crystallography Open Database"}, "notes_on_the_results": {"notes": ["Electronic permittivity ε∞, with the ions held: 2.59 along a, 2.58 along b and 2.58 along c, with a mean of 2.59. Well below the gap and above the vibrations, the mean gives a refractive index of 1.608, and the birefringence is 0.003.", "Born charges in e, as means over directions: K1 +1.32, K2 +1.21, Cr +2.55, O1 −1.29 (principal values −2.52, −0.69 and −0.67), O2 −1.22 (principal values −2.52, −0.61 and −0.51), O3 −1.29 (principal values −2.53, −0.71 and −0.63).", "The static permittivity is too unsure to count as a result. A polar vibration, at 17i cm⁻¹, is too near zero to tell whether the crystal would distort, since for such a vibration a real frequency under 31 cm⁻¹ can't be told from an imaginary one. From the electrons and the real vibrations alone, the static permittivity would be 6.19 along a, 9.03 along b and 8.85 along c, with a mean of 8.02.", "Optical vibrations at Γ, without the longitudinal shift, run from 17i to 912 cm⁻¹, and number 81. Other imaginary ones lie at 8i cm⁻¹. The lowest one's kinetic energy is 91% O, and the highest one's 68% O and 32% Cr. With the field that a long polar wave brings, the highest frequency in any direction is 933 cm⁻¹.", "By site, the lowest vibration's kinetic energy is 48% O3 and 43% O1."], "on_the_method": {"caveats": ["Other imaginary ones lie at 8i cm⁻¹.", "The static permittivity is too unsure to count as a result. A polar vibration, at 17i cm⁻¹, is too near zero to tell whether the crystal would distort, since for such a vibration a real frequency under 31 cm⁻¹ can't be told from an imaginary one."]}}, "run_times": {"this_calculation": ["Our DFT code, BLYP DFPT Γ-point phonons, permittivity and Born charges with their ground state (28 atoms, 36 k-points): 19 min on 16 vCPUs (Intel Xeon)."]}}